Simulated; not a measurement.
{"formula": "Ta4Rh3Pd9", "space_group": "P-6m2", "property": "optical response and colour of a metal", "method": {"name": "r²SCAN", "program": "dft", "known_error": "In our tests on 21 metals, its reflectance near 633 nm missed the measured one by 4 percentage points in the median, but by 19 to 28 in copper, TiN and AuAl₂, and in an earlier test by 38 in VN."}, "notes": ["The spectrum is that of independent particles, without local fields or spin–orbit coupling. The free electrons' damping isn't calculated, but taken as 0.1 eV. The transitions between bands are smeared by 0.1 eV, and their lifetimes, which would smooth peaks and dips, are left out.", "A reflectance is a flat surface's at normal incidence, and the colour is that of its mirror reflection in daylight. They and ε are means over polarisations. The film is free-standing and has that mean ε, and the sunlight is AM1.5G. The sphere is far smaller than the wavelength, and a value for a range is a mean over photon energy.", "The lowest plasmon is taken as the first energy at which ε₁ rises through zero with an ε₂ under 2, or under 5 if that zero is sharp. The strongest peak of energy loss can lie far higher. Over 8 eV ε₁ often grazes zero, so the plasmon can be many eV wide, and another zero could have counted. Its energy hasn't been tested against measurement."], "structure": {"cell": {"a": 5.535, "c": 9.075}, "sites": [["Ta", "1a", 0, 0, 0], ["Ta", "1d", "1/3", "2/3", 0.5], ["Ta", "2i", "2/3", "1/3", 0.2308], ["Rh", "3j", 0.4986, 0.5014, 0], ["Pd", "3k", 0.8322, 0.1678, 0.5], ["Pd", "6n", 0.1675, 0.8325, 0.2504]], "relaxed_in": "r²SCAN", "starting_structure": "a calculated one from the Materials Project"}, "values": {"unscreened_plasma_energy_of_free_electrons_eV": 2.55, "least_unscreened_plasma_energy_over_polarisations_eV": 2.21, "polarisation_of_plasmon_and_onset": "across c", "lowest_plasmon_eV": 9.76, "interband_onset_eV": null, "reflectance_percent": {"450 nm": 61, "550 nm": 60, "633 nm": 58, "650 nm": 58}, "permittivity_at_633_nm": {"ε1": 20, "ε2": 35}, "interband_ε2": {"0.5 eV": 19, "0.75 eV": 19, "1 eV": 26, "1.25 eV": 30, "1.5 eV": 32, "2 eV": 36, "3 eV": 31, "5 eV": 10}, "colour_CIELAB": {"L*": 82, "a*": -1, "b*": -1, "C*": 2}, "sunlight_absorbed_by_an_opaque_piece_percent": 42, "daylight_through_a_10_nm_film_percent": 10, "width_of_hyperbolic_range_eV": 0.0, "absorption_of_a_small_sphere_in_water_um2_per_um3": {"400 to 700 nm": 6.6, "700 to 1350 nm": 2.2}, "mean_interband_ε2_from_800_to_2500_nm": 25}, "ground_state": {"method": "r²SCAN", "program": "dft", "energy_above_hull_meV_per_atom": 18, "magnetic_order": "none"}, "notes_on_the_results": {"notes": ["The free electrons' plasma energy is 2.55 eV (2.7 across c and 2.2 along c). The plasmon is given for light polarised across c, where the crystal conducts best. That polarisation's ε₁ first rises through zero at 0.36 eV, but with an ε₂ of 31 that is too damped to count as a plasmon. The lowest zero that is sharp, or has little loss, is the plasmon at 9.76 eV.", "Up to 8 eV, the mean ε₂ of the transitions between bands has a local peak of 39 at 2.4 eV. For light polarised across c, the ε₂ of the transitions between bands is already over 1 at 0.3 eV, the lowest energy that is looked at, so no onset is given. A clear window, in which it stays under 1 just above the plasmon, is looked for only where the plasmon lies under 5 eV.", "At 633 nm, depending on the polarisation, it reflects 59% across c and 56% along c, a contrast of 3 points.", "The absorption of a small sphere of it in water has no strong, clear peak between 0.5 and 5 eV, but rises to 48 μm² per μm³ by 5 eV. The sphere's plasmon needs ε₁ near −3.5 and a small ε₂.", "From 2.72 eV to 2.89 eV, ε₁ is negative for one polarisation and positive for another, and that is the widest of several such stretches. But to count as hyperbolic it has to be larger in size than ε₂ in both, and no such range is 0.05 eV wide. Within that stretch it comes nearest at 2.84 eV, where ε is 2.0 + 35i across c and −1.6 + 32i along c."]}, "run_times": {"this_property": ["r²SCAN single point with independent-particle optics (16 atoms, 320 k-points, 288 bands, k·p interpolation between the k-points): 7.5 min on 4 vCPUs (Intel Xeon)."]}}